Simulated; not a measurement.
{"formula": "YO(NO3)", "space_group": "Pcca", "property": "spin–orbit splittings at the band edges", "method": {"name": "r²SCAN with spin–orbit coupling", "program": "dft", "known_error": "In our tests on 11 semiconductors with no atom heavier than tellurium, r²SCAN's split-off energies were typically 5% under the measured ones (in Carrier and Wei, arXiv:cond-mat/0403409), while its gaps are usually too narrow, and its spin splittings have had only one test against measurement (Sakano et al., arXiv:1205.3005)."}, "notes": ["The bands, and so the gap, were made self-consistent with spin–orbit coupling, with no atom moved.", "The crystal has an inversion, which with time reversal keeps every level twofold, so no band's spins are split.", "Coordinates of k are in the reciprocal axes of the conventional cell.", "The remaining notes are on the crystal's structure and ground state.", "The gap in r²SCAN+rVV10 is typically 20 to 30% too narrow, by our tests."], "caution": "The crystal's structure or ground state is in some doubt; see the notes after the results.", "values": {"r²SCAN_gap_without_the_coupling_eV": 3.3, "r²SCAN_gap_with_the_coupling_eV": 3.3, "valence_top_at": "zone-boundary point k = (0.5, 0, 0)", "conduction_bottom_at": "near k = (0.25, 0, 0)", "valence_spin_splitting_meV": 0, "valence_spin_splitting_coefficient_α_eV_Å": 0, "conduction_spin_splitting_meV": 0, "conduction_spin_splitting_coefficient_α_eV_Å": 0}, "structure": {"cell": {"a": 5.449, "b": 9.186, "c": 5.45}, "sites": [["Y", "4c", 0, 0.1228, 0.25], ["N", "4c", 0, 0.6435, 0.25], ["O", "4c", 0, 0.5136, 0.25], ["O", "4d", 0.25, 0, 0.0105], ["O", "8f", 0.1404, 0.2823, 0.8926]], "relaxed_in": "r²SCAN+rVV10", "starting_structure": "a calculated one from the Alexandria database"}, "ground_state": {"method": "r²SCAN+rVV10", "program": "dft", "energy_above_hull_meV_per_atom": 0, "magnetic_order": "none"}, "notes_on_the_results": {"notes": ["Without the coupling, neither edge is a threefold level that lies clear of the other bands, so no split-off energy is given.", "The remaining notes are on the crystal's structure and ground state.", "The crystal's relaxation moved far from the starting structure.", "Only estimates put some other structures of this formula higher, so one may still be lower. They rest partly on a stored DFT result in the DFT code's r²SCAN, shifted by a fit to the scale of the DFT code's r²SCAN+rVV10, and partly on a structure that a learned potential relaxed, and DFT didn't."]}, "run_times": {"this_property": ["r²SCAN single point (24 atoms, 36 k-points): 8 s on 4 vCPUs (AMD EPYC).", "r²SCAN single point (24 atoms, 150 k-points): 8 s on 16 vCPUs (AMD EPYC).", "r²SCAN single point with band energies (24 atoms, 36 k-points, bands at 72 k-points): 9 s on 16 vCPUs (AMD EPYC).", "r²SCAN single point with band energies, 2 runs (24 atoms, 36 k-points): 12 s (bands at 14 k-points) and 16 s (bands at 27 k-points) on 4 vCPUs (AMD EPYC).", "r²SCAN+SOC single point with band energies (24 atoms, 36 k-points, with a search for the band edges over many further k-points): 16 s on 16 vCPUs (AMD EPYC).", "Together these used 11 vCPU-minutes."]}}